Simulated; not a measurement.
{"formula": "TcSe3O4", "space_group": "Pm", "property": "Bader charges", "method": {"name": "r²SCAN+rVV10, with Bader's analysis of the density", "program": "our DFT code", "known_error": "In our tests on over 100 crystals, our DFT code's and VASP's mean charges of an element differed by 0.01 e in the median, and by about 0.3 e at most, in perchlorates, where our DFT code's match a calculation with all the electrons."}, "notes": ["Sites are numbered by element in the order of the structure's list, and are given only where an element's atoms differ by 0.05 e or more.", "A Bader charge is not an oxidation state: in a salt it's usually smaller, and in an alloy it also counts how the atoms share the space.", "Our own script averages the atoms' charges, and gives any maximum of the density on a bond between two like atoms of a non-metal or metalloid to those atoms."], "caution": "The crystal's structure or ground state is in some doubt; see the notes after the results.", "structure": {"cell": {"a": 7.297, "b": 7.266, "c": 6.23, "beta": 98.39}, "sites": [["Tc", "1a", 0, 0, 0], ["Tc", "1b", 0.176, 0.5, 0.8181], ["Se", "1a", 0.4352, 0, 0.6803], ["Se", "1b", 0.7137, 0.5, 0.1378], ["Se", "2c", 0.5128, 0.2655, 0.2282], ["Se", "2c", 0.6584, 0.2021, 0.5748], ["O", "1a", 0.2005, 0, 0.1806], ["O", "1a", 1.048, 0, 0.7403], ["O", "1b", 0.1414, 0.5, 1.0821], ["O", "1b", 0.9684, 0.5, 0.6511], ["O", "2c", 0.306, 0.308, 0.7776], ["O", "2c", 0.8681, 0.192, 0.0312]], "relaxed_in": "r²SCAN+rVV10", "starting_structure": "a calculated one from the Alexandria database"}, "values": {"mean_charges_e": {"Tc": 2.57, "Se": 0.28, "O": -0.85}, "charges_of_unlike_sites_e": {"Se1": 0.39, "Se2": 0.29, "Se3": 0.23, "Se4": 0.27, "O1": -0.84, "O2": -0.81, "O3": -0.79, "O4": -0.83, "O5": -0.89, "O6": -0.88}, "mean_basin_volumes_Å3": {"Tc": 11.1, "Se": 25.8, "O": 17.2}}, "ground_state": {"method": "r²SCAN+rVV10", "program": "our DFT code", "energy_above_hull_meV_per_atom": 164, "magnetic_order": "none"}, "notes_on_the_results": {"notes": ["The basins leave out 4% of the cell, where the density is under 0.001 electrons per bohr³.", "The remaining notes are on the crystal's structure and ground state.", "The crystal's relaxation moved far from the starting structure.", "Started from a learned potential's guess instead, DFT relaxes the crystal into another form, with space group Pm and 19.91 Å³ per atom, which is 8 meV per atom lower, and which the energy above the hull doesn't count.", "In r²SCAN+rVV10, a gap as narrow as this crystal's is often half the real one, or less."]}, "run_times": {"this_property": ["Our DFT code, r²SCAN+rVV10 single point with Bader charges (16 atoms, 120 k-points): 26 s on 16 vCPUs (Intel Xeon)."]}}